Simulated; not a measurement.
{"material": "amorphous Si₂₈Te₇₂", "nominal_atomic_percent": {"Si": 28.0, "Te": 72.0}, "how_its_cells_were_made": "A learned potential (a NEP) cooled 6 melts of about 100 atoms (starting temperature 1200 K) at 0.7 K/ps, under 0.3 GPa, and another, PET-MAD, annealed them. VASP, in r²SCAN+rVV10 without spin, then relaxed each glass's atoms and volume at 0 K. The melts were cooled under a load, which was chosen to bring six trial glasses near their measured densities. So fast a quench leaves more disorder than a real glass has, and the composition may really crystallise or unmix.", "cell": "Number 4 of 6. One cell's values scatter about the glass's.", "atoms_in_the_cell": {"Si": 28, "Te": 72}, "structure": {"method": "A learned potential's quench, last relaxed in r²SCAN+rVV10 by our DFT code.", "cubic_cell_side_angstrom": 15.452, "positions_angstrom": {"Si": [[6.34, 14.76, 7.48], [8.74, 8.36, 14.64], [8.47, 4.86, 13.24], [10.7, 8.17, 2.16], [5.28, 6.57, 13.98], [4.42, 11.3, 2.07], [5.33, 1.98, 5.81], [5.34, 14.33, 0.33], [7.6, 15.4, 13.87], [13.51, 6.71, 4.09], [6.79, 3.79, 5.39], [9.72, 2.33, 4.44], [7.36, 11.56, 9.14], [2.38, 5.31, 13.67], [9.09, 8.62, 7.63], [1.96, 12.86, 15.02], [2.36, 10.19, 4.97], [14.82, 14.28, 13.04], [9.54, 2.85, 12.7], [0.73, 8.38, 10.59], [8.78, 12.17, 7.45], [12.08, 0.18, 4.57], [14.37, 14.65, 7.24], [0.18, 5.98, 13.16], [10.1, 5.8, 10.4], [10.6, 9.19, 4.23], [0.0, 2.39, 13.46], [14.05, 15.22, 11.04]], "Te": [[3.82, 5.21, 7.91], [2.33, 1.22, 7.89], [14.06, 4.33, 14.21], [4.85, 5.12, 3.75], [9.96, 14.67, 14.46], [2.31, 5.59, 5.56], [14.91, 8.18, 14.04], [8.55, 12.29, 11.37], [7.71, 11.75, 5.21], [10.32, 6.43, 14.04], [11.99, 9.63, 0.55], [1.76, 13.6, 12.61], [3.35, 6.65, 0.15], [2.85, 2.17, 5.26], [7.71, 1.38, 11.81], [10.01, 10.51, 14.27], [11.49, 7.68, 11.33], [1.46, 10.91, 7.21], [2.44, 2.79, 13.94], [6.44, 5.62, 7.22], [12.93, 8.94, 5.16], [12.7, 7.98, 8.75], [4.55, 9.05, 5.41], [1.71, 9.27, 12.73], [11.84, 5.92, 2.36], [14.55, 0.52, 14.87], [0.18, 5.91, 10.61], [10.75, 10.57, 7.85], [9.78, 15.39, 3.55], [7.66, 5.59, 10.98], [2.74, 8.84, 8.87], [11.24, 12.66, 10.73], [15.19, 12.13, 0.53], [0.36, 6.75, 2.95], [15.1, 1.55, 7.1], [4.23, 2.78, 2.55], [5.84, 13.64, 13.39], [6.55, 8.72, 13.47], [5.96, 15.13, 4.99], [13.88, 4.98, 5.93], [0.93, 9.44, 3.0], [12.23, 2.7, 4.11], [11.56, 0.02, 10.86], [6.64, 4.68, 14.93], [5.49, 1.53, 8.35], [8.27, 8.05, 1.61], [2.72, 12.36, 3.66], [4.91, 8.89, 2.7], [6.97, 9.05, 8.98], [15.01, 13.54, 9.4], [8.15, 3.87, 3.22], [5.18, 12.8, 8.66], [11.9, 15.02, 7.01], [14.79, 12.84, 5.5], [10.11, 11.67, 3.87], [15.24, 1.97, 10.94], [14.29, 9.88, 10.0], [8.82, 14.66, 7.94], [6.67, 1.0, 0.53], [2.92, 14.82, 0.9], [14.04, 14.54, 3.43], [10.06, 6.25, 7.89], [8.62, 7.99, 5.2], [8.82, 2.67, 6.74], [4.07, 5.92, 11.86], [11.24, 3.57, 10.95], [3.59, 10.94, 15.15], [13.53, 12.24, 13.72], [4.04, 10.22, 10.78], [0.2, 6.89, 7.02], [6.49, 12.69, 1.87], [10.41, 1.89, 14.89]]}}, "density": {"method": "The volume that VASP's r²SCAN+rVV10 gave after the learned potential's quench.", "known_error": "It was about 4% under the measured density in 32 chalcogenide glasses and films.", "g_per_cm3": 4.49}, "thermal_conductivity": {"method": "Calculated by the harmonic theory of Allen and Feldman, in r²SCAN+rVV10 without spin, by our plane-wave PAW DFT code. That relaxed the cell's atoms again at its volume, to 0.003 eV/Å, and found its force constants by perturbation theory, at 300 eV and Γ. They were interpolated to 4×4×4 wavevectors. The long-ranged forces of the Born charges are left out in this cell, where the filled and empty levels at that k-point, which may be a defect's, lie within 0.5 eV, and the levels there are smeared by 0.05 eV. A mode's diffusivity sums its couplings to the others by the heat flux, and we gave that sum's delta function a Gaussian's standard deviation of 0.32 meV, which is four spacings of the lower half of the modes. The modes have Bose–Einstein statistics, and the structure is frozen at every temperature. Anharmonicity, the long free paths of sound waves, any electrons' heat and a film's interfaces are left out.", "known_error": "It usually reads low, and it failed its check on changes. For about 35 chalcogenide glasses and films at room temperature, it gave a median of about 0.75 of the measured value, and 0.6 to 1.15 for eight in ten. Most bulk selenides read about 0.7, as did Ge₂Sb₂Te₅, the best-measured film, while one laboratory's films and two Te-rich glasses mostly read high. It followed the changes among bulk Ge–Ga–Se glasses, but among like tellurides it did worse than assuming none. Other temperatures are unchecked, and many such glasses soften or crystallise below 600 K.", "at_300_k_w_per_m_k": 0.106, "along_x_y_and_z_at_300_k_w_per_m_k": [0.119, 0.112, 0.0857], "by_temperature_w_per_m_k": {"100 K": 0.0976, "150 K": 0.102, "200 K": 0.104, "250 K": 0.105, "300 K": 0.106, "400 K": 0.107, "500 K": 0.107, "600 K": 0.107}}, "run_times": ["r²SCAN+rVV10 relaxation, perturbation theory and Allen–Feldman sums in our DFT code (100 atoms): 2,321 s on 16 vCPUs (AMD EPYC)."]}